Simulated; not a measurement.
{"formula": "KNO3", "space_group": "Pnma", "property": "relaxed structure and ground state", "method": {"name": "B3LYP", "program": "dft", "in_general": "The crystal is relaxed with density functional theory in a plane-wave PAW code, using B3LYP, a hybrid functional that was fitted to molecules, with a fifth of exact exchange, with spin. DFT starts from a learned potential's guess (PET-MAD or PET-OMat) where that lies near the starting structure, and from the starting structure too where the guess goes far. A few collinear magnetic orders are tried wherever a moment survives, and the relaxation keeps the starting symmetry unless such an order lowers it. All this is at 0 K, for perfectly ordered crystals, without zero-point energy, spin–orbit coupling, a Hubbard U or long-range dispersion forces. Here r²SCAN relaxes each crystal first and searches its magnetic orders. B3LYP then relaxes it again on a coarser k-mesh, and its energy is corrected to the usual mesh by the change that r²SCAN shows between the two. In HSE06, where we tested it, that leaves an error of about 2 meV per atom in an insulator, and up to 20 in a metal. Where both functionals give a crystal no moments and a gap of over 0.15 eV, and r²SCAN shows that the coarser mesh displaces its structure, that is corrected in the same way."}, "values": {"volume_Å3_per_atom": 16.85, "density_g_per_cm3": 1.99, "formation_energy_eV_per_atom": -0.968, "band_gap_eV": 5.28, "least_direct_gap_eV": 5.28, "magnetic_order": "none"}, "structure": {"cell": {"a": 6.64, "b": 5.471, "c": 9.279}, "sites": [["K", "4c", 0.2458, 0.25, 0.0833], ["N", "4c", 0.0807, 0.25, 0.746], ["O", "4c", 0.0837, 0.25, 0.6113], ["O", "8d", 0.0812, 0.0521, 0.8134]], "relaxed_in": "B3LYP", "starting_structure": "a measured one from the Crystallography Open Database", "before_relaxation": {"space_group": "Pnma", "cell": {"a": 6.431, "b": 5.414, "c": 9.166}, "sites": [["K", "4c", 0.2432, 0.25, 0.0834], ["N", "4c", 0.0848, 0.25, 0.7452], ["O", "4c", 0.0893, 0.25, 0.6098], ["O", "8d", 0.0849, 0.0508, 0.8134]]}}, "measured": ["Measured at 298 K: a = 6.431 Å, b = 5.414 Å and c = 9.166 Å (Nimmo and Lucas, Journal of Physics C Solid State Physics, 1973; COD 9012754). The relaxed volume is 5.6% larger. In the measured cell, the relaxed fractional coordinates put every atom within 0.04 Å of its measured place."], "notes_on_the_results": {"notes": ["Relaxed KNO₃: space group Pnma, 20 atoms in the primitive cell, 16.85 Å³ per atom, 1.99 g/cm³", "Neighbours: K has 9 O at 2.88 to 2.97 Å. N has 3 O at 1.25 Å. O1 has 1 N at 1.25 Å and 3 K (1 at 2.88 and 2 at 2.97 Å). O2 has 1 N at 1.25 Å and 3 K (1 at 2.89, 1 at 2.93 and 1 at 2.94 Å). The shortest K–N distance is 3.32 Å.", "Formation energy: −0.968 eV per atom, from bcc K (space group Im-3m), N₂ molecules and O₂ molecules.", "Magnetism: no moments.", "r²SCAN had relaxed the crystal to 15.52 Å³ per atom.", "Band gap (B3LYP): 5.28 eV, direct, at Γ. The nitrate ion also absorbs light near 4.1 eV, by an excitation within the ion, which a band gap leaves out (in water at 303 nm: Holliman et al., 2017, Sci. Rep. 7, 11105). On this structure r²SCAN's gap is 3.59 eV, and direct."]}, "run_times": {"this_calculation": ["r²SCAN single point, 4 runs (20 atoms): from 4 s (12 k-points) to 10 s (120 k-points) on 4 vCPUs (AMD EPYC), summing to 32 s.", "r²SCAN relaxation (20 atoms, 36 k-points, 7 steps): 6 s on 16 vCPUs (AMD EPYC).", "B3LYP relaxation, 2 runs (20 atoms, 12 k-points): 17 s (2 steps) and 34 s (7 steps) on 16 vCPUs (Intel Xeon).", "r²SCAN single point with band energies (20 atoms, 36 k-points, bands at 72 k-points): 16 s on 16 vCPUs (Intel Xeon).", "r²SCAN single point with band energies (20 atoms, 36 k-points, bands at 11 k-points): 8 s on 4 vCPUs (AMD EPYC).", "B3LYP single point (20 atoms, 18 k-points): 10 s on 16 vCPUs (AMD EPYC).", "Together these used 25 vCPU-minutes."]}}